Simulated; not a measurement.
{"formula": "Fe6RhPt", "space_group": "P4/mmm", "property": "magnetocrystalline anisotropy and orbital moments", "method": {"name": "r²SCAN with spin–orbit coupling, in the projected form, by second variation, summed by tetrahedra, without the spins' canting", "program": "dft", "known_error": "On 20 ferromagnetic metals in our tests, given their measured structures and orders, it had the measured easy direction for 16 and the anisotropy constant within a factor of two for 10, but another order can reverse its sign. r²SCAN has no unique form for spins that can tilt. On 60 random magnets with small cells, in the DFT code but with smearing, older PAW data and coarser k-meshes, the spin–orbit part in its multicollinear form, which we trust less, differed from the projected form's by a median of 21%, and had the other sign for 6."}, "notes": ["These values belong to the calculated collinear order, which may well not be the real one, and another order would have others.", "The anisotropy is for 0 K, and includes the dipolar energy. We haven't tested the orbital moments against measurements.", "An element's sites are numbered as they come in the structure.", "The remaining notes are on the crystal's structure and ground state.", "r²SCAN puts the magnetic metals Cr, Fe and Co too low in energy beside many of their compounds, so one that has been made can seem unstable, most of all where that element is among its competing phases.", "The magnetic orders were compared without spin–orbit coupling, which is strong on Rh, and can change which is lowest.", "r²SCAN can give a metal moments that are too large, or that the real one lacks, and can choose the wrong order."], "caution": "Some of these results are doubtful; see the notes after them.", "values": {"anisotropy_constant_MJ_per_m3": -0.3, "anisotropy_energy_meV_per_magnetic_atom": -0.032, "easy_plane_at_right_angles_to": "c", "direction_is_clear_of_the_k_point_error": true, "field_that_turns_it_out_of_the_plane_T": 0.35, "spin_magnetisation_T": 2.17, "orbital_moments_μB": {"spins along c": {"Fe1": 0.054, "Fe2": 0.049, "Fe3": 0.076, "Rh": 0.06, "Pt": 0.129}, "spins along a": {"Fe1": 0.054, "Fe2": 0.048, "Fe3": 0.07, "Rh": 0.053, "Pt": 0.126}}}, "structure": {"cell": {"a": 4.186, "c": 5.846}, "sites": [["Fe", "1a", 0, 0, 0], ["Fe", "1b", 0, 0, 0.5], ["Fe", "4i", 0, 0.5, 0.246], ["Rh", "1c", 0.5, 0.5, 0], ["Pt", "1d", 0.5, 0.5, 0.5]], "relaxed_in": "r²SCAN", "starting_structure": "a guess, made by putting other elements into another crystal's structure, and relaxing or resizing it with learned potentials"}, "ground_state": {"method": "r²SCAN", "program": "dft", "energy_above_hull_meV_per_atom": 19, "magnetic_order": "ferromagnetic"}, "notes_on_the_results": {"notes": ["Spin–orbit coupling is added to the collinear state by second variation. In r²SCAN the spin moments within atomic spheres are Fe1 2.84, Fe2 2.86, Fe3 3.14, Rh 1.02, Pt 0.60 μB. The magnetic atoms are taken to be those of Fe1, Fe2 and Fe3.", "The spins lie in the plane at right angles to c. Along c they cost 0.0320 meV per magnetic atom more, so K = −0.300 MJ/m³, to within about 0.062 from the k-points and how they are summed.", "In meV per magnetic atom, the energy along a less that along c is made of −0.043 from spin–orbit coupling in second variation with smearing, +0.007 from removing the smearing and +0.005 from the dipolar fields between the atoms (without a sample's shape). Half the change in each element's spin–orbit energy is Fe +0.102, Rh −0.020, Pt −0.117. That splits what two elements cause together equally between them, and would add up to the first part if second order were exact.", "Orbital moments are means over a site's atoms, projected on orthogonalised (Löwdin) atomic orbitals, in second variation, and positive where parallel to the atom's spin.", "As a magnet it has no easy axis, and so no magnetic hardness.", "The elements' parts nearly cancel, so second variation may be far off a self-consistent result.", "The dipolar part is summed over the spin density of the run without spin–orbit coupling. It leaves out each atom's field on itself, taking an atom to be all the points that lie nearest to it. With touching spheres as the atoms, it would be +0.0042 meV per magnetic atom, in place of +0.0047.", "In its projected form, r²SCAN sees the spin density only along the direction that is being tested, so a tilt of the spins away from that direction has no exchange field. Symmetry lets the spins cant when they lie along some of these directions. The projected form leaves out the energy of that canting, which can exceed the whole anisotropy, and reverse its sign.", "The finest k-mesh has 15,309 points. The directions' energies are summed on it by tetrahedra, which have no smearing but converge more slowly with the k-mesh. The density, the spin and orbital moments and the elements' shares have a Gaussian smearing of 0.1 eV. The PAW data and the cutoff, of 627 eV, are the defaults of the DFT code.", "The remaining notes are on the crystal's structure and ground state.", "The crystal's relaxation moved far from the starting structure."]}, "run_times": {"this_property": ["r²SCAN single point (8 atoms, 567 k-points, spin-polarised): 23 s on 4 vCPUs (Intel Xeon).", "NumPy and SciPy, dipolar sum over the spin density: 4 s on 4 vCPUs (Intel Xeon).", "r²SCAN single point with force-theorem magnetic anisotropy, continued from the converged state, 2 runs (8 atoms, 567 k-points, spin-polarised): 4.0 min (4,536-point k-mesh for the non-self-consistent bands) and 8.3 min (15,309-point k-mesh for the non-self-consistent bands) on 4 vCPUs (Intel Xeon).", "Together these used 51 vCPU-minutes."]}}